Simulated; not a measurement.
{"pair": "Ca–Zr", "atomic_numbers": [20, 40], "series": ["Short-range repulsion between Ca and another atom", "Short-range repulsion between Zr and another atom"], "about": "The energy of two neutral atoms as they're pushed together, over that of the separate atoms in the same method. It sets how an ion scatters and slows in plasma etching, sputtering and implantation. Each value is that of the lowest electronic state found with the nuclei at rest. A real collision can be too fast to stay in that state, and can eject electrons, and in a solid the neighbours change the last few eV.", "method": "All-electron calculations in PySCF, spin-unrestricted, with scalar relativity (spin-free X2C), Gaussian nuclei, density fitting and no spin–orbit coupling. The basis is Dyall's uncontracted all-electron triple-zeta one, to which we added even-tempered diffuse functions, and d and f functions in its gaps. It has no counterpoise correction. Of the functionals, r²SCAN is the main one, and only ωB97M-V has a term for dispersion.", "search": "At each distance r²SCAN searched the spins and the numbers of filled σ, π, δ and φ orbitals, in the like double-zeta basis, with real orbitals and the symmetry C2v. It moved one electron at a time, tried the neighbouring distances' configurations and orbitals, and tried opposite spins on the two atoms. The other methods ranked up to twelve of its configurations within 2 eV of its lowest, in that basis. Its own lowest few and each of theirs were then run in the triple-zeta basis, where each method gives its lowest. They all start from r²SCAN's orbitals, so they can miss a state that it puts higher or lacks, as where Hartree–Fock would part the two spins further, or slide into another of the same symmetry. No solution's stability was tested, so one may be a saddle point, and too high. For each free atom, up to eight within 2 eV were run in every method. A d-block atom was also run from every high-spin filling of its s and d orbitals, and of their hybrids. Under about 100 eV, Hartree–Fock then made a like search of its own for the pair, and gives the lower of its two results. MP2 and CCSD(T) weren't run on that search's states.", "correlated_methods": "CCSD(T) is unrestricted MP2 in the triple-zeta basis, plus the difference between CCSD(T) and MP2 in the double-zeta one, without its highest empty orbitals. For the pair it's the lowest over the configurations that are lowest in r²SCAN, ωB97M-V or MP2. A run with an amplitude over 0.6 has broken down, and isn't counted, for the pair or for an atom. CCSD(T) also needs the same Hartree–Fock determinant in both bases. So under 100 eV it isn't given where a jump in the difference between their MP2 correlation energies suggests otherwise, as at about 0.2% of points. MP2 and CCSD(T) correlate the outer 32 of the 60 electrons, and are given only at distances where a gap still lies between those and the rest. In MP2 tests of four heavy pairs that freeze shallow shells, that raised the repulsion by up to 4% at 20 to 110 eV, and by up to 16% at a few eV.", "formulas": "ZBL, Kr–C and Molière aren't calculations of this pair. They're the general screened Coulomb formulas that simulators of sputtering and implantation use, with the last two on Firsov's screening length, as in SDTrimSP's manual (Mutzke et al., report IPP 2019-02).", "numerical_checks": "A sample of 89 pairs was searched again, about twice as widely. Atoms with open d shells are the hardest to search, and there is one such atom in 39 of those pairs, and two in 14. Of the sample's 1845 distances, the second search was over 0.05 eV lower at 5 (at worst by 0.08 eV, for Mg–La at 2.2 Å, or 4% of its energy of 2.11 eV), and the first at 4 (at worst by 0.12 eV, for Br–Zr at 2 Å, or 7.1% of its energy of -1.67 eV). At 24 test geometries of 12 pairs, a much finer grid, exact integrals on the same density, and dropping fewer nearly dependent functions each moved r²SCAN's repulsion by at most 0.004 eV, and at most 0.7%.", "lab_check": "This sort of pair hasn't been checked against measurements, which we have only for pairs of noble gases. Pairs of noble gases missed our check against 26 curves of 14 pairs, which were fitted to the scattering of fast beams between 1954 and 1974, and mostly come from one review (Leonas, Sov. Phys. Usp. 15, 266 (1973)). At the middles of those curves, from 0.4 to 78 eV, r²SCAN's closest approach is off by a mean 5.4% (the mark was 5%, the signed mean is +3.7% and the worst 13%), CCSD(T)'s by 5.4% and the ZBL formula's by 9.7%. In its changes between pairs, of a mean 0.61 Å, r²SCAN is off by 21% (the mark was a third), with the right sign in 219 of the 222 over 0.1 Å.", "doubts": ["CCSD(T) puts the free Zr atom's configuration that is lowest in r²SCAN 0.7 eV over another. So the two methods' curves end in unlike atoms, and r²SCAN's last few eV are less sure, as are the formulas' errors against them.", "Some of these results are doubtful; see the notes after them."], "free_atoms_in_r²SCAN": {"Ca": {"spin": 0, "highest_filled_level_eV": -3.83}, "Zr": {"spin": 4, "highest_filled_level_eV": -3.19, "spin_in_other_methods": {"LDA": 2, "ωB97M-V": 2, "Hartree–Fock": 2, "MP2": 2, "CCSD(T)": 2}}}, "energies_eV": [{"distance_Å": 0.25, "r²SCAN": 8556.0, "LDA": 8535.9, "PBE0": 8552.1, "ωB97M-V": 8557.5, "Hartree–Fock": 8567.4, "ZBL": 8578.5, "Kr–C": 8518.8, "Molière": 8488.3}, {"distance_Å": 0.3, "r²SCAN": 5643.7, "LDA": 5626.2, "PBE0": 5640.7, "ωB97M-V": 5645.6, "Hartree–Fock": 5654.8, "ZBL": 5580.5, "Kr–C": 5587.4, "Molière": 5753.2}, {"distance_Å": 0.35, "r²SCAN": 3931.0, "LDA": 3915.3, "PBE0": 3929.0, "ωB97M-V": 3932.8, "Hartree–Fock": 3945.8, "ZBL": 3787.8, "Kr–C": 3815.4, "Molière": 4081.5}, {"distance_Å": 0.4, "r²SCAN": 2715.8, "LDA": 2704.0, "PBE0": 2714.0, "ωB97M-V": 2717.1, "Hartree–Fock": 2724.1, "MP2": 2720.0, "CCSD(T)": 2721.0, "ZBL": 2657.9, "Kr–C": 2686.5, "Molière": 2990.6}, {"distance_Å": 0.45, "r²SCAN": 1932.6, "LDA": 1922.8, "PBE0": 1931.5, "ωB97M-V": 1934.0, "Hartree–Fock": 1939.9, "MP2": 1935.5, "CCSD(T)": 1936.7, "ZBL": 1915.6, "Kr–C": 1938.7, "Molière": 2243.2}, {"distance_Å": 0.5, "r²SCAN": 1422.0, "LDA": 1413.7, "PBE0": 1421.5, "ωB97M-V": 1423.6, "Hartree–Fock": 1429.5, "MP2": 1424.3, "CCSD(T)": 1425.7, "ZBL": 1411.2, "Kr–C": 1427.7, "Molière": 1712.0}, {"distance_Å": 0.6, "r²SCAN": 828.9, "LDA": 822.3, "PBE0": 828.9, "ωB97M-V": 830.7, "Hartree–Fock": 837.1, "MP2": 830.3, "CCSD(T)": 832.4, "ZBL": 806.5, "Kr–C": 813.4, "Molière": 1034.5}, {"distance_Å": 0.7, "r²SCAN": 509.6, "LDA": 503.7, "PBE0": 509.5, "ωB97M-V": 511.0, "Hartree–Fock": 518.4, "MP2": 510.4, "CCSD(T)": 512.7, "ZBL": 485.5, "Kr–C": 487.9, "Molière": 646.3}, {"distance_Å": 0.8, "r²SCAN": 319.9, "LDA": 314.9, "PBE0": 319.8, "ωB97M-V": 321.0, "Hartree–Fock": 327.9, "MP2": 320.7, "CCSD(T)": 322.6, "ZBL": 303.9, "Kr–C": 304.2, "Molière": 413.1}, {"distance_Å": 0.9, "r²SCAN": 200.7, "LDA": 196.4, "PBE0": 200.9, "ωB97M-V": 202.3, "Hartree–Fock": 209.4, "MP2": 201.4, "CCSD(T)": 203.5, "ZBL": 195.9, "Kr–C": 195.4, "Molière": 268.4}, {"distance_Å": 1.0, "r²SCAN": 130.2, "LDA": 126.6, "PBE0": 130.5, "ωB97M-V": 131.9, "Hartree–Fock": 137.7, "MP2": 131.1, "CCSD(T)": 133.0, "ZBL": 129.5, "Kr–C": 128.4, "Molière": 176.6}, {"distance_Å": 1.1, "r²SCAN": 86.04, "LDA": 82.87, "PBE0": 86.13, "ωB97M-V": 87.36, "Hartree–Fock": 92.86, "MP2": 86.77, "CCSD(T)": 88.43, "ZBL": 87.33, "Kr–C": 85.81, "Molière": 117.4}, {"distance_Å": 1.2, "r²SCAN": 56.91, "LDA": 54.12, "PBE0": 57.03, "ωB97M-V": 58.21, "Hartree–Fock": 63.32, "MP2": 57.66, "CCSD(T)": 59.25, "ZBL": 59.99, "Kr–C": 58.15, "Molière": 78.73}, {"distance_Å": 1.3, "r²SCAN": 38.0, "LDA": 35.51, "PBE0": 38.14, "ωB97M-V": 39.29, "Hartree–Fock": 44.05, "MP2": 38.74, "CCSD(T)": 40.24, "ZBL": 41.89, "Kr–C": 39.83, "Molière": 53.15}, {"distance_Å": 1.4, "r²SCAN": 25.35, "LDA": 23.1, "PBE0": 25.51, "ωB97M-V": 26.61, "Hartree–Fock": 30.99, "MP2": 26.07, "CCSD(T)": 27.46, "ZBL": 29.7, "Kr–C": 27.52, "Molière": 36.1}, {"distance_Å": 1.5, "r²SCAN": 16.77, "LDA": 14.75, "PBE0": 16.95, "ωB97M-V": 17.97, "Hartree–Fock": 21.95, "MP2": 17.55, "CCSD(T)": 18.73, "ZBL": 21.34, "Kr–C": 19.14, "Molière": 24.64}, {"distance_Å": 1.6, "r²SCAN": 10.96, "LDA": 9.152, "PBE0": 11.16, "ωB97M-V": 12.11, "Hartree–Fock": 15.64, "MP2": 11.92, "CCSD(T)": 12.82, "ZBL": 15.54, "Kr–C": 13.39, "Molière": 16.9}, {"distance_Å": 1.8, "r²SCAN": 4.572, "LDA": 2.922, "PBE0": 4.832, "ωB97M-V": 5.355, "Hartree–Fock": 8.145, "MP2": 5.212, "CCSD(T)": 5.954, "ZBL": 8.52, "Kr–C": 6.646, "Molière": 8.035}, {"distance_Å": 2.0, "r²SCAN": 1.692, "LDA": 0.293, "PBE0": 1.94, "ωB97M-V": 2.383, "Hartree–Fock": 4.466, "MP2": 2.267, "CCSD(T)": 2.799, "ZBL": 4.857, "Kr–C": 3.344, "Molière": 3.868}, {"distance_Å": 2.2, "r²SCAN": 0.28, "LDA": -0.598, "PBE0": 0.614, "ωB97M-V": 1.312, "Hartree–Fock": 2.525, "MP2": 1.393, "CCSD(T)": 1.575, "ZBL": 2.859, "Kr–C": 1.702, "Molière": 1.881}, {"distance_Å": 2.4, "r²SCAN": -0.447, "LDA": -1.159, "PBE0": -0.124, "ωB97M-V": 0.641, "Hartree–Fock": 1.356, "MP2": 0.859, "CCSD(T)": 1.084, "ZBL": 1.726, "Kr–C": 0.873, "Molière": 0.922}, {"distance_Å": 2.6, "r²SCAN": -0.794, "LDA": -1.397, "PBE0": -0.491, "ωB97M-V": 0.296, "Hartree–Fock": 0.652, "MP2": 0.515, "CCSD(T)": 0.468, "ZBL": 1.062, "Kr–C": 0.451, "Molière": 0.455}], "closest_approach": {"about": "The turning point of a head-on collision with that energy in the centre-of-mass frame, by interpolating each method's energies.", "values": [{"energy_eV": 1, "distance_Å": {"r²SCAN": 2.081, "LDA": 1.923, "PBE0": 2.128, "ωB97M-V": 2.279, "Hartree–Fock": 2.487, "MP2": 2.338, "CCSD(T)": 2.428, "ZBL": 2.625, "Kr–C": 2.359, "Molière": 2.377}, "formulas'_errors_in_%_of_r²SCAN's_distance": {"ZBL": 26.1, "Kr–C": 13.4, "Molière": 14.2}, "of_the_methods_but_Hartree–Fock": {"spread_in_%_of_r²SCAN's_distance": 24.3, "against_ZBL": "all stop the atoms closer together"}}, {"energy_eV": 3, "distance_Å": {"r²SCAN": 1.891, "LDA": 1.796, "PBE0": 1.907, "ωB97M-V": 1.938, "Hartree–Fock": 2.14, "MP2": 1.925, "CCSD(T)": 1.979, "ZBL": 2.181, "Kr–C": 2.032, "Molière": 2.07}, "formulas'_errors_in_%_of_r²SCAN's_distance": {"ZBL": 15.4, "Kr–C": 7.5, "Molière": 9.5}, "of_the_methods_but_Hartree–Fock": {"spread_in_%_of_r²SCAN's_distance": 9.7, "against_ZBL": "all stop the atoms closer together"}}, {"energy_eV": 10, "distance_Å": {"r²SCAN": 1.621, "LDA": 1.582, "PBE0": 1.626, "ωB97M-V": 1.647, "Hartree–Fock": 1.735, "MP2": 1.643, "CCSD(T)": 1.664, "ZBL": 1.745, "Kr–C": 1.683, "Molière": 1.741}, "formulas'_errors_in_%_of_r²SCAN's_distance": {"ZBL": 7.6, "Kr–C": 3.8, "Molière": 7.4}, "of_the_methods_but_Hartree–Fock": {"spread_in_%_of_r²SCAN's_distance": 5.1, "against_ZBL": "all stop the atoms closer together"}}, {"energy_eV": 30, "distance_Å": {"r²SCAN": 1.359, "LDA": 1.34, "PBE0": 1.36, "ωB97M-V": 1.369, "Hartree–Fock": 1.409, "MP2": 1.365, "CCSD(T)": 1.377, "ZBL": 1.397, "Kr–C": 1.376, "Molière": 1.448}, "formulas'_errors_in_%_of_r²SCAN's_distance": {"ZBL": 2.8, "Kr–C": 1.3, "Molière": 6.6}, "of_the_methods_but_Hartree–Fock": {"spread_in_%_of_r²SCAN's_distance": 2.7, "against_ZBL": "all stop the atoms closer together"}}, {"energy_eV": 100, "distance_Å": {"r²SCAN": 1.063, "LDA": 1.056, "PBE0": 1.064, "ωB97M-V": 1.067, "Hartree–Fock": 1.081, "MP2": 1.065, "CCSD(T)": 1.07, "ZBL": 1.065, "Kr–C": 1.062, "Molière": 1.14}, "formulas'_errors_in_%_of_r²SCAN's_distance": {"ZBL": 0.1, "Kr–C": -0.2, "Molière": 7.2}, "of_the_methods_but_Hartree–Fock": {"spread_in_%_of_r²SCAN's_distance": 1.3, "against_ZBL": "they disagree on the sign"}}, {"energy_eV": 300, "distance_Å": {"r²SCAN": 0.814, "LDA": 0.81, "PBE0": 0.814, "ωB97M-V": 0.815, "Hartree–Fock": 0.82, "MP2": 0.814, "CCSD(T)": 0.816, "ZBL": 0.803, "Kr–C": 0.803, "Molière": 0.874}, "formulas'_errors_in_%_of_r²SCAN's_distance": {"ZBL": -1.3, "Kr–C": -1.3, "Molière": 7.4}, "of_the_methods_but_Hartree–Fock": {"spread_in_%_of_r²SCAN's_distance": 0.7, "against_ZBL": "all stop the atoms farther apart"}}, {"energy_eV": 1000, "distance_Å": {"r²SCAN": 0.564, "LDA": 0.562, "PBE0": 0.564, "ωB97M-V": 0.564, "Hartree–Fock": 0.565, "MP2": 0.564, "CCSD(T)": 0.564, "ZBL": 0.56, "Kr–C": 0.562, "Molière": 0.607}, "formulas'_errors_in_%_of_r²SCAN's_distance": {"ZBL": -0.6, "Kr–C": -0.3, "Molière": 7.7}, "of_the_methods_but_Hartree–Fock": {"spread_in_%_of_r²SCAN's_distance": 0.4, "against_ZBL": "all stop the atoms farther apart"}}, {"energy_eV": 3000, "distance_Å": {"r²SCAN": 0.3862, "LDA": 0.3857, "PBE0": 0.3862, "ωB97M-V": 0.3863, "Hartree–Fock": 0.3867, "ZBL": 0.3824, "Kr–C": 0.3839, "Molière": 0.3995}, "formulas'_errors_in_%_of_r²SCAN's_distance": {"ZBL": -1.0, "Kr–C": -0.6, "Molière": 3.4}, "of_the_methods_but_Hartree–Fock": {"spread_in_%_of_r²SCAN's_distance": 0.2, "against_ZBL": "all stop the atoms farther apart"}}]}, "momentum_transfer_cross_section": {"about": "The classical scattering integral of 1 − cos θ over the impact area, at that energy in the centre-of-mass frame, by our own quadrature. A calculated curve counts only where it's positive, so the pair's attraction is left out. The nuclear stopping is the energy that the moving atom loses to one at rest, integrated over the impact area, and so is that area times half its loss in a head-on collision. It's for the elements' mean masses, and leaves out electronic stopping.", "values": [{"energy_eV": 100, "area_Å²": {"r²SCAN": 4.16, "LDA": 4.1, "PBE0": 4.16, "ωB97M-V": 4.19, "CCSD(T)": 4.21, "ZBL": 4.21, "Kr–C": 4.17, "Molière": 4.74}, "formulas'_errors_in_%_of_r²SCAN's_area": {"ZBL": 1.0, "Kr–C": 0.1, "Molière": 13.8}, "nuclear_stopping": {"Ca on Zr": {"energy_in_the_laboratory_eV": 144, "eV_Å²": {"r²SCAN": 254.0, "ZBL": 257.0}}, "Zr on Ca": {"energy_in_the_laboratory_eV": 328, "eV_Å²": {"r²SCAN": 579.0, "ZBL": 585.0}}}}, {"energy_eV": 300, "area_Å²": {"r²SCAN": 2.51, "LDA": 2.49, "PBE0": 2.51, "ωB97M-V": 2.52, "CCSD(T)": 2.52, "ZBL": 2.46, "Kr–C": 2.47, "Molière": 2.9}, "formulas'_errors_in_%_of_r²SCAN's_area": {"ZBL": -1.8, "Kr–C": -1.7, "Molière": 15.5}, "nuclear_stopping": {"Ca on Zr": {"energy_in_the_laboratory_eV": 432, "eV_Å²": {"r²SCAN": 460.0, "ZBL": 451.0}}, "Zr on Ca": {"energy_in_the_laboratory_eV": 983, "eV_Å²": {"r²SCAN": 1050.0, "ZBL": 1030.0}}}}, {"energy_eV": 1000, "area_Å²": {"r²SCAN": 1.29, "LDA": 1.28, "PBE0": 1.29, "ωB97M-V": 1.29, "CCSD(T)": 1.29, "ZBL": 1.25, "Kr–C": 1.26, "Molière": 1.49}, "formulas'_errors_in_%_of_r²SCAN's_area": {"ZBL": -2.6, "Kr–C": -2.1, "Molière": 15.8}, "nuclear_stopping": {"Ca on Zr": {"energy_in_the_laboratory_eV": 1439, "eV_Å²": {"r²SCAN": 786.0, "ZBL": 765.0}}, "Zr on Ca": {"energy_in_the_laboratory_eV": 3276, "eV_Å²": {"r²SCAN": 1790.0, "ZBL": 1740.0}}}}, {"energy_eV": 3000, "area_Å²": {"r²SCAN": 0.62, "LDA": 0.618, "PBE0": 0.62, "ωB97M-V": 0.621, "ZBL": 0.613, "Kr–C": 0.618, "Molière": 0.698}, "formulas'_errors_in_%_of_r²SCAN's_area": {"ZBL": -1.2, "Kr–C": -0.4, "Molière": 12.6}, "nuclear_stopping": {"Ca on Zr": {"energy_in_the_laboratory_eV": 4318, "eV_Å²": {"r²SCAN": 1140.0, "ZBL": 1120.0}}, "Zr on Ca": {"energy_in_the_laboratory_eV": 9828, "eV_Å²": {"r²SCAN": 2590.0, "ZBL": 2560.0}}}}]}, "electronic_states": {"about": "In r²SCAN. The screening is the energy as a share of the bare nuclei's repulsion. The spin is the excess of electrons with one spin over those with the other, or 2S. Where S² is well over S(S + 1), the determinant mixes several spin states, and its spin needn't be the true ground state's. Other methods' spins are given where their lowest configuration's differs. A dipole is positive if the second atom's end is. The next configuration's energy is over the lowest's, and is given only where one that was run lies within 1 eV. It has to differ in its numbers of σ, π, δ or φ electrons, or of doubly filled orbitals.", "values": [{"distance_Å": 0.25, "screening": 0.186, "electrons": "24 σ, 25 π, 11 δ", "spin": 2, "S²": 2.01, "highest_filled_level_eV": -3.61, "dipole_D": 2.12, "spin_in_other_methods": {"Hartree–Fock": 4}, "next_configuration_eV": 0.04, "starts_tried": 25}, {"distance_Å": 0.3, "screening": 0.147, "electrons": "24 σ, 26 π, 10 δ", "spin": 4, "S²": 6.2, "highest_filled_level_eV": -4.32, "dipole_D": 1.18, "next_configuration_eV": 0.05, "starts_tried": 24}, {"distance_Å": 0.35, "screening": 0.119, "electrons": "26 σ, 26 π, 8 δ", "spin": 2, "S²": 2.03, "highest_filled_level_eV": -4.65, "dipole_D": 2.59, "next_configuration_eV": 0.28, "starts_tried": 19}, {"distance_Å": 0.4, "screening": 0.0943, "electrons": "26 σ, 26 π, 8 δ", "spin": 2, "S²": 2.09, "highest_filled_level_eV": -3.71, "dipole_D": 1.74, "next_configuration_eV": 0.41, "starts_tried": 18}, {"distance_Å": 0.45, "screening": 0.0755, "electrons": "26 σ, 26 π, 8 δ", "spin": 2, "S²": 2.08, "highest_filled_level_eV": -3.77, "dipole_D": 1.37, "next_configuration_eV": 0.45, "starts_tried": 16}, {"distance_Å": 0.5, "screening": 0.0617, "electrons": "26 σ, 26 π, 8 δ", "spin": 2, "S²": 2.07, "highest_filled_level_eV": -4.04, "dipole_D": 1.24, "next_configuration_eV": 0.91, "starts_tried": 15}, {"distance_Å": 0.6, "screening": 0.0432, "electrons": "25 σ, 27 π, 8 δ", "spin": 2, "S²": 2.01, "highest_filled_level_eV": -4.2, "dipole_D": 1.61, "spin_in_other_methods": {"LDA": 0, "MP2": 0}, "next_configuration_eV": 0.56, "starts_tried": 14}, {"distance_Å": 0.7, "screening": 0.031, "electrons": "24 σ, 28 π, 8 δ", "spin": 0, "S²": 0.0, "highest_filled_level_eV": -4.44, "dipole_D": 2.85, "next_configuration_eV": 0.87, "starts_tried": 9}, {"distance_Å": 0.8, "screening": 0.0222, "electrons": "25 σ, 27 π, 8 δ", "spin": 2, "S²": 2.01, "highest_filled_level_eV": -4.46, "dipole_D": 1.98, "spin_in_other_methods": {"LDA": 0, "PBE0": 0, "ωB97M-V": 0, "MP2": 0, "CCSD(T)": 0}, "next_configuration_eV": 0.11, "starts_tried": 14}, {"distance_Å": 0.9, "screening": 0.0157, "electrons": "26 σ, 26 π, 8 δ", "spin": 2, "S²": 2.01, "highest_filled_level_eV": -4.92, "dipole_D": 1.17, "starts_tried": 20}, {"distance_Å": 1.0, "screening": 0.0113, "electrons": "27 σ, 26 π, 7 δ", "spin": 4, "S²": 6.01, "highest_filled_level_eV": -4.23, "dipole_D": 0.08, "spin_in_other_methods": {"LDA": 2, "ωB97M-V": 2, "MP2": 2, "CCSD(T)": 2}, "next_configuration_eV": 0.18, "starts_tried": 25}, {"distance_Å": 1.1, "screening": 0.00822, "electrons": "28 σ, 26 π, 6 δ", "spin": 4, "S²": 6.01, "highest_filled_level_eV": -4.02, "dipole_D": 0.19, "next_configuration_eV": 0.25, "starts_tried": 22}, {"distance_Å": 1.2, "screening": 0.00593, "electrons": "28 σ, 26 π, 6 δ", "spin": 4, "S²": 6.01, "highest_filled_level_eV": -4.14, "dipole_D": 0.37, "next_configuration_eV": 0.89, "starts_tried": 24}, {"distance_Å": 1.3, "screening": 0.00429, "electrons": "28 σ, 26 π, 6 δ", "spin": 4, "S²": 6.01, "highest_filled_level_eV": -3.51, "dipole_D": 0.13, "next_configuration_eV": 0.84, "starts_tried": 24}, {"distance_Å": 1.4, "screening": 0.00308, "electrons": "28 σ, 26 π, 6 δ", "spin": 4, "S²": 6.01, "highest_filled_level_eV": -3.02, "dipole_D": -0.25, "next_configuration_eV": 0.8, "starts_tried": 22}, {"distance_Å": 1.5, "screening": 0.00218, "electrons": "28 σ, 26 π, 6 δ", "spin": 4, "S²": 6.02, "highest_filled_level_eV": -2.7, "dipole_D": -0.63, "next_configuration_eV": 0.6, "starts_tried": 22}, {"distance_Å": 1.6, "screening": 0.00152, "electrons": "28 σ, 26 π, 6 δ", "spin": 4, "S²": 6.02, "highest_filled_level_eV": -2.52, "dipole_D": -0.95, "next_configuration_eV": 0.44, "starts_tried": 22}, {"distance_Å": 1.8, "screening": 0.000714, "electrons": "28 σ, 26 π, 6 δ", "spin": 4, "S²": 6.06, "highest_filled_level_eV": -2.45, "dipole_D": -1.3, "spin_in_other_methods": {"LDA": 0, "ωB97M-V": 0, "MP2": 0, "CCSD(T)": 0}, "next_configuration_eV": 0.16, "starts_tried": 23}, {"distance_Å": 2.0, "screening": 0.000294, "electrons": "29 σ, 26 π, 5 δ", "spin": 4, "S²": 6.06, "highest_filled_level_eV": -3.13, "dipole_D": -2.99, "spin_in_other_methods": {"LDA": 0, "PBE0": 0, "ωB97M-V": 0, "MP2": 0, "CCSD(T)": 0}, "next_configuration_eV": 0.25, "starts_tried": 28}, {"distance_Å": 2.2, "screening": 5.36e-05, "electrons": "29 σ, 26 π, 5 δ", "spin": 4, "S²": 6.23, "highest_filled_level_eV": -3.38, "dipole_D": -1.71, "spin_in_other_methods": {"ωB97M-V": 0, "MP2": 0, "CCSD(T)": 0}, "next_configuration_eV": 0.41, "starts_tried": 16}, {"distance_Å": 2.4, "screening": -9.32e-05, "electrons": "29 σ, 26 π, 5 δ", "spin": 4, "S²": 6.39, "highest_filled_level_eV": -3.33, "dipole_D": -0.2, "next_configuration_eV": 0.39, "starts_tried": 22}, {"distance_Å": 2.6, "screening": -0.000179, "electrons": "29 σ, 26 π, 5 δ", "spin": 4, "S²": 6.48, "highest_filled_level_eV": -3.19, "dipole_D": 0.58, "next_configuration_eV": 0.33, "starts_tried": 22}]}, "convergence_with_the_basis": [{"distance_Å": 0.4, "r²SCAN_eV": {"double_zeta": 2734.3, "triple_zeta": 2715.8, "quadruple_zeta": 2713.5}, "triple_over_quadruple_in_%": 0.1}, {"distance_Å": 0.8, "r²SCAN_eV": {"double_zeta": 325.0, "triple_zeta": 319.9, "quadruple_zeta": 319.1}, "triple_over_quadruple_in_%": 0.3}, {"distance_Å": 1.4, "r²SCAN_eV": {"double_zeta": 26.03, "triple_zeta": 25.35, "quadruple_zeta": 25.16}, "triple_over_quadruple_in_%": 0.7}, {"distance_Å": 2.0, "r²SCAN_eV": {"double_zeta": 1.847, "triple_zeta": 1.692, "quadruple_zeta": 1.673}, "triple_over_quadruple_in_%": 1.1}], "against_VASP": {"about": "How close VASP's PAW files can come. These are other runs than those above: r²SCAN without spin and with Fermi smearing of 0.3 eV, for the pair and its atoms, so that both codes treat spin and occupations alike. The values are free energies. VASP had its PBE-made files, a cubic box of 11 Å and the stated cutoff. Its error is against PySCF with all electrons, and includes those of its frozen cores, its overlapping spheres, its cutoff and its box, and that of PySCF's basis. The box's reached 3.5% in tests with Cs, at 3 eV. VASP's error is given as a percentage only where the all-electron repulsion is over 3 eV. A null is a run that didn't converge or finish, as VASP's may not where its spheres overlap far.", "values": [{"distance_Å": 0.9, "all_electrons_eV": 200.3, "VASP_eV": {"Ca_pv and Zr_sv at 400 eV": 138.5, "Ca_sv and Zr_sv at 400 eV": 104.7, "Ca_sv_GW and Zr_sv_GW at 900 eV": 212.5}, "error_in_%": {"Ca_pv and Zr_sv at 400 eV": -30.8, "Ca_sv and Zr_sv at 400 eV": -47.7, "Ca_sv_GW and Zr_sv_GW at 900 eV": 6.1}}, {"distance_Å": 1.0, "all_electrons_eV": 129.7, "VASP_eV": {"Ca_pv and Zr_sv at 400 eV": 89.8, "Ca_sv and Zr_sv at 400 eV": 51.72, "Ca_sv_GW and Zr_sv_GW at 900 eV": 138.9}, "error_in_%": {"Ca_pv and Zr_sv at 400 eV": -30.8, "Ca_sv and Zr_sv at 400 eV": -60.1, "Ca_sv_GW and Zr_sv_GW at 900 eV": 7.1}}, {"distance_Å": 1.1, "all_electrons_eV": 85.65, "VASP_eV": {"Ca_pv and Zr_sv at 400 eV": 63.06, "Ca_sv and Zr_sv at 400 eV": 53.55, "Ca_sv_GW and Zr_sv_GW at 900 eV": 90.96}, "error_in_%": {"Ca_pv and Zr_sv at 400 eV": -26.4, "Ca_sv and Zr_sv at 400 eV": -37.5, "Ca_sv_GW and Zr_sv_GW at 900 eV": 6.2}}, {"distance_Å": 1.2, "all_electrons_eV": 56.81, "VASP_eV": {"Ca_pv and Zr_sv at 400 eV": 46.23, "Ca_sv and Zr_sv at 400 eV": 60.51, "Ca_sv_GW and Zr_sv_GW at 900 eV": 59.52}, "error_in_%": {"Ca_pv and Zr_sv at 400 eV": -18.6, "Ca_sv and Zr_sv at 400 eV": 6.5, "Ca_sv_GW and Zr_sv_GW at 900 eV": 4.8}}, {"distance_Å": 1.3, "all_electrons_eV": 37.91, "VASP_eV": {"Ca_pv and Zr_sv at 400 eV": 33.78, "Ca_sv and Zr_sv at 400 eV": 44.38, "Ca_sv_GW and Zr_sv_GW at 900 eV": 39.01}, "error_in_%": {"Ca_pv and Zr_sv at 400 eV": -10.9, "Ca_sv and Zr_sv at 400 eV": 17.1, "Ca_sv_GW and Zr_sv_GW at 900 eV": 2.9}}, {"distance_Å": 1.4, "all_electrons_eV": 25.19, "VASP_eV": {"Ca_pv and Zr_sv at 400 eV": 24.0, "Ca_sv and Zr_sv at 400 eV": 29.37, "Ca_sv_GW and Zr_sv_GW at 900 eV": 25.51}, "error_in_%": {"Ca_pv and Zr_sv at 400 eV": -4.7, "Ca_sv and Zr_sv at 400 eV": 16.6, "Ca_sv_GW and Zr_sv_GW at 900 eV": 1.3}}, {"distance_Å": 1.5, "all_electrons_eV": 16.5, "VASP_eV": {"Ca_pv and Zr_sv at 400 eV": 16.53, "Ca_sv and Zr_sv at 400 eV": 18.76, "Ca_sv_GW and Zr_sv_GW at 900 eV": 16.5}, "error_in_%": {"Ca_pv and Zr_sv at 400 eV": 0.1, "Ca_sv and Zr_sv at 400 eV": 13.6, "Ca_sv_GW and Zr_sv_GW at 900 eV": 0.0}}, {"distance_Å": 1.6, "all_electrons_eV": 10.56, "VASP_eV": {"Ca_pv and Zr_sv at 400 eV": 11.03, "Ca_sv and Zr_sv at 400 eV": 11.73, "Ca_sv_GW and Zr_sv_GW at 900 eV": 10.47}, "error_in_%": {"Ca_pv and Zr_sv at 400 eV": 4.4, "Ca_sv and Zr_sv at 400 eV": 11.1, "Ca_sv_GW and Zr_sv_GW at 900 eV": -0.8}}, {"distance_Å": 1.8, "all_electrons_eV": 3.81, "VASP_eV": {"Ca_pv and Zr_sv at 400 eV": 4.381, "Ca_sv and Zr_sv at 400 eV": 4.251, "Ca_sv_GW and Zr_sv_GW at 900 eV": 3.751}, "error_in_%": {"Ca_pv and Zr_sv at 400 eV": 15.0, "Ca_sv and Zr_sv at 400 eV": 11.6, "Ca_sv_GW and Zr_sv_GW at 900 eV": -1.6}}, {"distance_Å": 2.0, "all_electrons_eV": 0.94, "VASP_eV": {"Ca_pv and Zr_sv at 400 eV": 1.318, "Ca_sv and Zr_sv at 400 eV": 1.138, "Ca_sv_GW and Zr_sv_GW at 900 eV": 0.903}}, {"distance_Å": 2.2, "all_electrons_eV": -0.205, "VASP_eV": {"Ca_pv and Zr_sv at 400 eV": 0.007, "Ca_sv and Zr_sv at 400 eV": -0.129, "Ca_sv_GW and Zr_sv_GW at 900 eV": -0.233}}]}, "notes_on_the_results": {"doubts": ["At 2.2, 2.4 Å a coupled-cluster amplitude is over 0.25, so one determinant describes the pair poorly, and MP2 and CCSD(T) are less sure there."]}, "run_times": ["a free atom's levels in PySCF, in r²SCAN and then Hartree–Fock, to choose its frozen core, 2 runs (1 atoms): 3 to 7 s each on 16 vCPUs (AMD EPYC).", "all-electron runs of a free atom in PySCF: a search of its configurations in r²SCAN, and then LDA, PBE0, ωB97M-V, Hartree–Fock, MP2 and CCSD(T), 2 runs (1 atoms): 25 to 186 s each on 16 vCPUs (AMD EPYC, Intel Xeon).", "all-electron runs of the pair at each distance in PySCF: a search of its configurations in r²SCAN, and then LDA, PBE0, ωB97M-V, Hartree–Fock, MP2 and CCSD(T) (2 atoms): 5,926 s on 32 vCPUs (AMD EPYC).", "a search of the pair's configurations, in all-electron Hartree–Fock in PySCF (2 atoms): 2,586 s on 16 vCPUs (Intel Xeon).", "all-electron runs of a free atom in PySCF, from each high-spin filling of its s and d orbitals: r²SCAN, LDA, PBE0, ωB97M-V, Hartree–Fock, MP2 and CCSD(T) (1 atoms): 259 s on 16 vCPUs (AMD EPYC).", "all-electron r²SCAN single points without spin in PySCF, of the pair and its atoms (2 atoms): 107 s on 16 vCPUs (AMD EPYC)."]}